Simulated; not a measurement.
{"formula": "CuIn2PS2", "space_group": "I-4m2", "property": "Raman spectrum", "method": {"name": "harmonic modes at Γ, from force constants, Born charges and Raman tensors by perturbation theory in r²SCAN, with Placzek's formula for a powder's areas at 532 nm and 300 K, off resonance", "program": "The DFT code, with our own scripts for the modes, their symmetries and their areas", "known_error": "In our tests on 40 insulators, half of 110 measured Raman lines were met within 1.4%, and nine in ten within 7%."}, "notes": ["Strongest means of largest area. Widths aren't calculated, and a narrow line may stand taller.", "Only a few kinds of bond are examined in naming a mode's motion, so it may also stretch others.", "The remaining notes are on the crystal's structure and ground state.", "r²SCAN puts Cu's and Ag's filled d levels too high, so such a compound's gap is typically 0.6 to 1.1 eV too narrow, and can close."], "caution": "Some of these results are doubtful; see the notes after them.", "values": {"lines_allowed_by_symmetry": 10, "strongest_line_cm-1": null, "strongest_line_percent_of_area": null, "strongest_line_efficiency_1e-9_per_cm_per_sr": null, "total_efficiency_1e-9_per_cm_per_sr": null, "lines": [{"frequency_cm-1": 57, "symmetry": "E", "area_percent_of_strongest": null, "kinetic_energy_and_motion": "In 54%, Cu 29%"}, {"frequency_cm-1": 68, "symmetry": "E", "area_percent_of_strongest": null, "kinetic_energy_and_motion": "In 53%, Cu 34%"}, {"frequency_cm-1": 115, "symmetry": "B2", "area_percent_of_strongest": null, "kinetic_energy_and_motion": "Cu 82%"}, {"frequency_cm-1": 148, "symmetry": "A1", "area_percent_of_strongest": null, "kinetic_energy_and_motion": "In 85%"}, {"frequency_cm-1": 218, "symmetry": "E", "area_percent_of_strongest": null, "kinetic_energy_and_motion": "S 76%, Cu 20%; stretches Cu–S"}, {"frequency_cm-1": 259, "symmetry": "B2", "area_percent_of_strongest": null, "kinetic_energy_and_motion": "S 82%, In 17%"}, {"frequency_cm-1": 289, "symmetry": "E", "area_percent_of_strongest": null, "kinetic_energy_and_motion": "S 78%"}, {"frequency_cm-1": 314, "symmetry": "A1", "area_percent_of_strongest": null, "kinetic_energy_and_motion": "S 85%"}, {"frequency_cm-1": 321, "symmetry": "E", "area_percent_of_strongest": null, "kinetic_energy_and_motion": "P 77%"}, {"frequency_cm-1": 333, "symmetry": "B2", "area_percent_of_strongest": null, "kinetic_energy_and_motion": "P 89%"}], "optical_modes_by_where_symmetry_allows_them": {"Raman": "2A1", "Raman and infrared": "3B2 + 5E"}, "mean_electronic_permittivity": null}, "structure": {"cell": {"a": 4.039, "c": 16.707}, "sites": [["Cu", "2a", 0, 0, 0], ["In", "4e", 0, 0, 0.3409], ["P", "2c", 0, 0.5, 0.25], ["S", "4f", 0, 0.5, 0.5699]], "relaxed_in": "r²SCAN", "starting_structure": "a calculated one, made by putting other elements into a structure from the Materials Project or the Crystallography Open Database and relaxing it with the learned potential PET-OMat"}, "ground_state": {"method": "r²SCAN", "program": "dft", "energy_above_hull_meV_per_atom": 16, "magnetic_order": "none"}, "notes_on_the_results": {"notes": ["In r²SCAN the crystal has almost no gap, so any laser would be in resonance.", "In r²SCAN the least direct gap is only 0.22 eV, under our limit of 0.3 eV, below which the response to a field may not be converged.", "In r²SCAN the least direct gap is only 0.22 eV, under our limit of 0.7 eV, below which a response of third order depends strongly on the gap, and may not be converged. So the lines' areas, the permittivity and any longitudinal frequency are unsettled, and nothing that rests on them counts as a value.", "By the unsettled areas, the line of largest area, at 314 cm⁻¹ and of symmetry A1, has an efficiency of 52896 × 10⁻⁹ per cm and steradian, and 42% of the area of all the transverse lines. Together, they have 126844 × 10⁻⁹ per cm and steradian.", "In the vibration at 314 cm⁻¹, with the largest move of an atom taken as 0.1 Å, the first-order changes of length include +0.05 Å for Cu–S (2.33 Å long) and −0.07 Å for In–S (2.51 Å long).", "With a least direct gap of only 0.22 eV in r²SCAN, the Raman strengths are rough, and in our test a gap of 1.2 eV gave ZnO the wrong strongest line. They grow fast as a gap narrows, so any error in the gap shows in them, and a laser of 2.33 eV that is near the real gap, or above it, gives other strengths, by resonance.", "Polar modes are given at their transverse frequencies, with only the Raman area that is scattered within about 15 cm⁻¹ of those. Their longitudinal and oblique waves scatter at other frequencies, up to 347 cm⁻¹, and are left out of the lines, the total and the shares.", "A separate calculation of its harmonic spectrum, by frozen waves, found no imaginary mode at its own wavevectors."]}, "run_times": {"this_property": ["r²SCAN DFPT Γ-point phonons with their ground state, 2 runs (6 atoms): 22 s (400 k-points) and 47 s (1,125 k-points) on 16 vCPUs (AMD EPYC).", "r²SCAN DFPT Γ-point phonons, permittivity and Born charges with their ground state (6 atoms, 400 k-points, 4,800-point k-mesh for the density and further k-points of its own for the field's response): 73 s on 16 vCPUs (AMD EPYC).", "r²SCAN DFPT Raman tensors and χ⁽²⁾ with their ground state (6 atoms, 64 k-points, 1,728-point k-mesh for the density and further k-points of its own for the field's response): 10 min on 16 vCPUs (AMD EPYC).", "Together these used 3.4 vCPU-hours."]}}